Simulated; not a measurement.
{"formula": "Rh12ZnB6", "space_group": "Im-3", "property": "magnetic moments under pressure", "method": {"name": "r²SCAN, from cells of slightly less and more volume with the shape and atoms relaxed, at 0 K", "program": "dft", "known_error": "In our tests of r²SCAN on three strongly magnetic metals, the net moment's fall with pressure was within 12% of the measured one in two of them, but three times too small in YFe₂, and in 29 crystals whose d ln m/d ln V was 1 or more, another meta-GGA found no magnetic order in half, and typically differed by a factor of two in the rest."}, "caution": "The crystal's structure or ground state is in some doubt; see the notes after the results.", "structure": {"cell": {"a": 7.572}, "sites": [["Rh", "24g", 0, 0.1829, 0.308], ["Zn", "2a", 0, 0, 0], ["B", "12e", 0.1202, 0, 0.5]], "relaxed_in": "r²SCAN", "starting_structure": "a calculated one from the Alexandria database"}, "values": {"log_moment_slope_with_log_volume": 7.08, "hydrostatic_bulk_modulus_GPa": 233}, "ground_state": {"method": "r²SCAN", "program": "dft", "energy_above_hull_meV_per_atom": 35, "magnetic_order": "ferromagnetic", "kind_of_order_is_decided_in_this_method": false}, "notes_on_the_results": {"notes": ["With 2% less and more volume (steps of 0.02 in ln V), and the shape and atoms relaxed, in the same magnetic order, the pressure changes by +4.93 and −4.37 GPa, which is a bulk modulus of 233 GPa.", "The integral of the spin density's size, which is 0.11 μB per atom, changes by −14.11% when squeezed and by +14.20% when stretched, so d ln m/d ln V is 7.08. The net moment changes by −0.234 and +0.233 μB per formula unit.", "The remaining notes are on the crystal's structure and ground state.", "The magnetic order is undecided, since the lowest states are too close to rank with confidence. DFT often gives a metal weak moments that the real one lacks, so this one's may not be real."]}, "run_times": {"this_property": ["r²SCAN relaxation in a fixed cell, 3 runs (19 atoms, 8×8×8 k-mesh, spin-polarised): from 17 s (3 steps) to 40 s (4 steps) on 16 vCPUs, summing to 90 s."]}}